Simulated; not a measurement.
{"formula": "Gd(SeO3)F", "space_group": "P-1", "property": "relaxed structure and formation energy", "method": {"name": "r²SCAN", "program": "dft", "known_error": "On oxides and halides in our tests, it missed measured formation enthalpies by 0.07 eV per atom and volumes by 1% on average. Its competing phases and elements may have used any of our builds. Put on one zero, their energies agreed within 0.13 meV per atom in nine of ten, but about one magnetic run in fifty ended in another state."}, "notes": ["The hull is built from a list of measured and predicted phases of these elements, in the same method. Most of those were relaxed by a learned potential and then loosely by DFT, which in a few left the potential's cell as it was.", "A label such as O1 counts that element's sites, in the structure's order.", "The gap in r²SCAN is typically 20 to 30% too narrow, by our tests.", "r²SCAN can choose the wrong magnetic order, or give one to a crystal that really has none."], "caution": "Some of these results are doubtful; see the notes after them.", "values": {"formation_energy_eV_per_atom": -2.516, "energy_above_hull_meV_per_atom": 26, "cohesive_energy_eV_per_atom": 5.17, "band_gap_eV": 4.47, "gap_is_direct": false, "least_direct_gap_eV": 4.54, "density_g_per_cm3": 4.93, "volume_Å3_per_atom": 17.03, "magnetic_order": "ferromagnetic", "kind_of_order_is_decided_in_this_method": false, "net_moment_μB_per_formula_unit": 7.0, "dimensions_of_bonding": 3, "is_polar": false, "nearest_neighbours_Å": {"Se–O": 1.67, "Gd–F": 2.23}, "neighbours": {"Gd": "2 F at 2.23 and 2.24 Å and 5 O at 2.31 to 2.46 Å", "Se": "3 O (1 at 1.67 and 2 at 1.72 Å) [SeO₃ trigonal pyramid]", "O1": "1 Se at 1.72 Å and 2 Gd at 2.36 and 2.42 Å", "O2": "1 Se at 1.67 Å and 1 Gd at 2.31 Å", "O3": "1 Se at 1.72 Å and 2 Gd at 2.32 and 2.46 Å", "F": "2 Gd at 2.23 and 2.24 Å (169° apart)"}, "shortest_distances_of_other_pairs_Å": {"Gd–Gd": 3.97}, "lowest_mixture_of_other_formulas": [{"formula": "Gd3(SeO3)4F", "space_group": "P6_3mc", "share_of_atoms": 0.833, "formation_energy_eV_per_atom": -2.169, "structure_is_from": "the Materials Project"}, {"formula": "GdF3", "space_group": "Pnma", "share_of_atoms": 0.167, "formation_energy_eV_per_atom": -4.412, "structure_is_by_analogy": true}], "energy_above_that_mixture_meV_per_atom": 26}, "structure": {"cell": {"a": 4.45, "b": 6.591, "c": 7.055, "alpha": 92.57, "beta": 95.08, "gamma": 96.82}, "sites": [["Gd", "2i", 0.0434, 0.1385, 0.2581], ["Se", "2i", 0.1813, 0.3547, 0.779], ["O", "2i", 0.0133, 0.1842, 0.9281], ["O", "2i", 0.085, 0.4917, 0.269], ["O", "2i", 0.1233, 0.1781, 0.5878], ["F", "2i", 0.4558, 0.8368, 0.76]], "relaxed_in": "r²SCAN", "before_relaxation": {"source": "a guess, made by putting other elements into another crystal's structure, and relaxing or resizing it with learned potentials", "space_group": "P-1", "cell": {"a": 4.461, "b": 6.624, "c": 7.082, "alpha": 91.84, "beta": 93.79, "gamma": 96.78}, "sites": [["Gd", "2i", 0.0392, 0.1357, 0.2553], ["Se", "2i", 0.1812, 0.3548, 0.7713], ["O", "2i", 0.03, 0.1829, 0.9282], ["O", "2i", 0.0829, 0.4869, 0.2581], ["O", "2i", 0.0964, 0.1823, 0.5821], ["F", "2i", 0.4602, 0.8472, 0.756]]}}, "notes_on_the_results": {"notes": ["DFT reaches this structure both by itself and after a learned potential has taken the relaxation's first steps. No distortion of lower symmetry was looked for, except any that an order of spins or orbitals brings, so the crystal may be unstable against one.", "The lowest orders that were compared lie within 1 meV per magnetic atom of each other, so in this method the crystal would order only below about 10 K, if at all, unless other pairs of spins couple more strongly.", "Through its 5 O and 2 F, Gd shares edges with 2 Gd and 1 Se, and corners with 2 Gd and 3 Se. Through its 3 O, Se shares an edge with 1 Gd, and corners with 3 Gd.", "The formation energy is relative to ferromagnetic hcp Gd, trigonal Se, O₂ molecules and F₂ molecules.", "Another structure of this formula, one built by analogy with a form of HoSeO₃F, in space group P2_1/c, lies 18 meV per atom below the crystal. That structure has a formation energy of −2.535 eV per atom and 13.9 Å³ per atom, and is listed with 24 atoms in its primitive cell. On its own mesh of k-points, that structure's gap is 4.5 eV in r²SCAN (a full calculation may find another magnetic order, and a gap that differs by about 1 eV).", "The magnetic order is undecided, since the lowest states are too close to rank with confidence.", "The gap depends on the order: in r²SCAN and on the same k-points, another state, with opposed spins and no net moment, has a gap that is 0.09 eV wider.", "The band gap runs from the top of the valence bands at a point near k = (−0.49, 0.07, 0.36) in the majority spin to the bottom of the conduction bands at the zone-boundary point k = (0.5, 0, −0.5) in the other. At their nearest, the two edges' k-points lie 0.14 Å⁻¹ apart. The least direct gap within one spin lies at the zone-boundary point k = (0.5, 0, −0.5). Here k is in the reciprocal axes of the conventional cell."]}, "run_times": {"relaxation_and_ground_state": ["The learned potential PET-OMat, first guess at the structure, which DFT may not use (12 atoms): 8 s on 4 vCPUs (AMD EPYC).", "r²SCAN single point, 9 runs (12 atoms, spin-polarised): from 12 s (40 k-points, light settings) to 17 s (48 k-points, light settings) on 4 vCPUs (AMD EPYC), summing to 2.2 min.", "r²SCAN single point, 16 runs (spin-polarised): from 6 s (24 atoms, 24 k-points, light settings) to 21 s (12 atoms, 210 k-points) on 16 vCPUs (AMD EPYC), summing to 2.5 min.", "r²SCAN relaxation, 2 runs (12 atoms, spin-polarised): 9 s (32 k-points, 5 steps) and 24 s (40 k-points, 9 steps) on 16 vCPUs (AMD EPYC).", "r²SCAN single point with band energies, 3 runs (12 atoms, 210 k-points, spin-polarised): from 16 s (bands at 39 k-points) to 20 s (bands at 45 k-points) on 16 vCPUs (AMD EPYC), summing to 56 s.", "Together these used 72 vCPU-minutes."]}}